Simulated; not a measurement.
{"formula": "VOF3", "space_group": "P2_1/c", "property": "spin–orbit splittings at the band edges", "method": {"name": "r²SCAN with spin–orbit coupling", "program": "dft", "known_error": "In our tests on 11 semiconductors with no atom heavier than tellurium, r²SCAN's split-off energies were typically 5% under the measured ones (in Carrier and Wei, arXiv:cond-mat/0403409), while its gaps are usually too narrow, and its spin splittings have had only one test against measurement (Sakano et al., arXiv:1205.3005)."}, "notes": ["The bands, and so the gap, were made self-consistent with spin–orbit coupling, with no atom moved.", "The crystal has an inversion, which with time reversal keeps every level twofold, so no band's spins are split.", "Coordinates of k are in the reciprocal axes of the conventional cell.", "The remaining notes are on the crystal's structure and ground state.", "A crystal with this formula and space group has been made, but this one began from another, predicted structure, and needn't have the same arrangement of atoms.", "In our tests on thirteen oxides of pentavalent V, the gap in r²SCAN was from 13% narrower than the measured one to 30% wider, and more often wider."], "caution": "The crystal's structure or ground state is in some doubt; see the notes after the results.", "values": {"r²SCAN_gap_without_the_coupling_eV": 3.18, "r²SCAN_gap_with_the_coupling_eV": 3.18, "valence_top_at": "Γ", "conduction_bottom_at": "near k = (0.42, 0, −0.83)", "valence_spin_splitting_meV": 0, "valence_spin_splitting_coefficient_α_eV_Å": 0, "conduction_spin_splitting_meV": 0, "conduction_spin_splitting_coefficient_α_eV_Å": 0}, "structure": {"cell": {"a": 4.445, "b": 4.615, "c": 12.295, "beta": 111.15}, "sites": [["V", "4e", 0.1979, 0.2038, 0.1772], ["O", "4e", 0.4583, 0.5513, 0.694], ["F", "4e", 0.067, 0.0791, 0.2975], ["F", "4e", 0.1521, 0.578, 0.4256], ["F", "4e", 0.2897, 0.0632, 0.584]], "relaxed_in": "r²SCAN+rVV10", "starting_structure": "a calculated one from the Materials Project"}, "ground_state": {"method": "r²SCAN+rVV10", "program": "dft", "energy_above_hull_meV_per_atom": 33, "magnetic_order": "none"}, "notes_on_the_results": {"notes": ["Without the coupling, neither edge is a threefold level that lies clear of the other bands, so no split-off energy is given.", "The remaining notes are on the crystal's structure and ground state.", "The crystal lies 33 meV per atom above another structure of this formula, one from our own calculations in space group P2_1/c too but with its atoms arranged differently."]}, "run_times": {"this_property": ["r²SCAN single point (20 atoms, 40 k-points): 10 s on 4 vCPUs (AMD EPYC).", "r²SCAN single point (20 atoms, 168 k-points): 8 s on 16 vCPUs (AMD EPYC).", "r²SCAN single point with band energies (20 atoms, 40 k-points, bands at 109 k-points): 13 s on 16 vCPUs (AMD EPYC).", "r²SCAN single point with band energies, 2 runs (20 atoms, 40 k-points): 14 s (bands at 20 k-points) and 16 s (bands at 32 k-points) on 4 vCPUs (AMD EPYC).", "r²SCAN+SOC single point with band energies (20 atoms, 40 k-points, with a search for the band edges over many further k-points): 18 s on 16 vCPUs (AMD EPYC).", "Together these used 13 vCPU-minutes."]}}